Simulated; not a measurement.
{"formula": "Fe3CoGa", "space_group": "Cm", "property": "Bader charges", "method": {"name": "r²SCAN, with Bader's analysis of the density", "program": "our DFT code", "known_error": "In our tests on over 100 crystals, our DFT code's and VASP's mean charges of an element differed by 0.01 e in the median, and by about 0.3 e at most, in perchlorates, where our DFT code's match a calculation with all the electrons."}, "notes": ["Sites are numbered by element in the order of the structure's list, and are given only where an element's atoms differ by 0.05 e or more.", "A Bader charge is not an oxidation state: in a salt it's usually smaller, and in an alloy it also counts how the atoms share the space.", "Our own script averages the atoms' charges, and gives any maximum of the density on a bond between two like atoms of a non-metal or metalloid to those atoms.", "Electrons between the atoms, as in an electride, count as an atom's unless the density has a maximum there.", "The remaining notes are on the crystal's structure and ground state.", "r²SCAN puts the magnetic metals Cr, Fe and Co too low in energy beside many of their compounds, so one that has been made can seem unstable, most of all where that element is among its competing phases.", "r²SCAN can give a metal moments that are too large, or that the real one lacks, and can choose the wrong order."], "structure": {"cell": {"a": 11.75, "b": 4.123, "c": 5.017, "beta": 100.32}, "sites": [["Fe", "2a", 0, 0, 0], ["Fe", "2a", 0.0096, 0, 0.5051], ["Fe", "2a", 0.2008, 0, 0.3994], ["Fe", "2a", 0.2046, 0, 0.9035], ["Fe", "2a", 0.4072, 0, 0.7891], ["Fe", "2a", 0.6092, 0, 0.1962], ["Co", "2a", 0.5982, 0, 0.6956], ["Co", "2a", 0.8002, 0, 0.0941], ["Ga", "2a", 0.4038, 0, 0.2786], ["Ga", "2a", 0.7993, 0, 0.6061]], "relaxed_in": "r²SCAN", "starting_structure": "a calculated one from the Alexandria database"}, "values": {"mean_charges_e": {"Fe": 0.09, "Co": -0.25, "Ga": -0.02}, "charges_of_unlike_sites_e": {"Fe1": 0.07, "Fe2": 0.11, "Fe3": -0.01, "Fe4": 0.2, "Fe5": 0.02, "Fe6": 0.14, "Co1": -0.22, "Co2": -0.27, "Ga1": -0.06, "Ga2": 0.02}, "mean_basin_volumes_Å3": {"Fe": 11.6, "Co": 12.1, "Ga": 12.9}}, "ground_state": {"method": "r²SCAN", "program": "our DFT code", "energy_above_hull_meV_per_atom": 57, "magnetic_order": "ferromagnetic"}, "run_times": {"this_property": ["Our DFT code, r²SCAN single point with Bader charges (10 atoms, 800 k-points, spin-polarised): 2.2 min on 16 vCPUs (AMD EPYC)."]}}